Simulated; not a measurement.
{"formula": "PdGeSeS2", "space_group": "C2/m", "property": "electronic permittivity and Born charges", "method": {"name": "HSE06 perturbation theory, with the ions held, on the structure from r²SCAN+rVV10", "program": "dft", "known_error": "In our tests of HSE06 on 19 crystals without moments, the electronic permittivity was typically 2% from the measured one, and at worst 35% too low."}, "notes": ["The indices and the reflectance, at normal incidence, hold well below the gap and above the vibrations, and the polarisability is by Clausius and Mossotti's relation. A single permittivity is a mean over directions, and the single index and the reflectance follow from the mean electronic permittivity. The principal indices are listed lowest first, and the birefringence is their spread.", "Tensors have x along a and y in the plane of a and b, and a Born tensor is that of the atom at its site's listed position, with a row for each direction of the field. An element's sites are numbered in the structure's order.", "The structure's stability wasn't tested in HSE06.", "The remaining notes are on the crystal's structure and ground state.", "The gap in r²SCAN+rVV10 is typically 20 to 30% too narrow, by our tests."], "caution": "Some of these results are doubtful; see the notes after them.", "values": {"electronic_permittivity": 6.94, "refractive_index": 2.63, "principal_refractive_indices": [2.295, 2.549, 3.007], "birefringence": 0.712, "reflectance_below_the_gap": 0.202, "electronic_polarisability_Å3_per_formula_unit": 17.8, "electronic_permittivity_tensor": [[5.27, 0, 0.09], [0, 9.04, 0], [0.09, 0, 6.49]], "born_charges_e": [{"site": "Pd", "mean": 0.7, "tensor": [[-0.05, 0, 0.08], [0, 1.79, 0], [0.13, 0, 0.38]]}, {"site": "Ge", "mean": 2.55, "tensor": [[1.97, 0, -0.05], [0, 3.07, 0], [0.01, 0, 2.62]]}, {"site": "Se", "mean": -0.59, "tensor": [[-0.49, 0, -0.2], [0, -0.73, 0], [-0.38, 0, -0.53]]}, {"site": "S1", "mean": -1.62, "tensor": [[-0.64, 0, -0.13], [0, -2.81, 0], [-0.16, 0, -1.39]]}, {"site": "S2", "mean": -1.05, "tensor": [[-0.78, 0, 0.3], [0, -1.31, 0], [0.4, 0, -1.07]]}]}, "structure": {"cell": {"a": 14.324, "b": 3.502, "c": 9.364, "beta": 107.33}, "sites": [["Pd", "4i", 0.1174, 0, 0.4823], ["Ge", "4i", 0.4152, 0, 0.1904], ["Se", "4i", 0.4118, 0, 0.7071], ["S", "4i", 0.1294, 0, 0.9646], ["S", "4i", 0.3251, 0, 0.3476]], "relaxed_in": "r²SCAN+rVV10", "starting_structure": "a calculated one from the Open Quantum Materials Database"}, "ground_state": {"method": "r²SCAN+rVV10", "program": "dft", "energy_above_hull_meV_per_atom": 2, "magnetic_order": "none"}, "notes_on_the_results": {"notes": ["Those differ slightly, which adds to the error of any difference between the runs, and can by itself fail a check.", "The field's first k-mesh was too coarse, so HSE06's response is from a finer one.", "Where the gap without exact exchange is narrow or closed, as it is here, HSE06's electronic permittivity can be far off."]}, "run_times": {"this_property": ["HSE06 single point (10 atoms, 25 k-points): 20 s on 16 vCPUs (Intel Xeon).", "HSE06 DFPT permittivity and Born charges with their ground state (10 atoms, 25 k-points): 12 min on 16 vCPUs (Intel Xeon).", "r²SCAN DFPT permittivity and Born charges with their ground state (10 atoms, 25 k-points): 47 s on 16 vCPUs (Intel Xeon).", "r²SCAN DFPT permittivity and Born charges with their ground state (10 atoms, 60 k-points, further k-points of its own for the field's response): 25 s on 16 vCPUs (AMD EPYC).", "HSE06 DFPT permittivity and Born charges with their ground state (10 atoms, 96 k-points, further k-points of its own for the field's response): 3.9 min on 32 vCPUs (Intel Xeon).", "Together these used 5.6 vCPU-hours."]}}